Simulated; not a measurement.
{"fragment": "CH", "formula": "CH", "covered_by": "Si*, 16 in the cell, or 15.3 a nm²", "face": "δ-Ni₂Si(100)", "about": "Part of a network of reactions for the thermal atomic layer deposition of Ni2Si on itself. The slab was cut from the crystal at rev-vdW-DF2's lattice (a = 5.016, b = 3.715, c = 7.040 Å), and is 6.9 Å thick, with its lowest 44% of atoms held and Ni outermost. In rev-vdW-DF2 it had the lowest surface energy, by only 1 to 3%, of 57 endings of 9 low-index faces that aren't polar, each in its smallest cell, at chemical potentials midway between those of the film's equilibria with its two neighbouring solids. In rev-vdW-DF2's tests of this slab with Cl, CO and an adatom, a finer k-mesh than the energies' moved an energy of adsorption by up to 0.007 eV (0.5%), a wider cell (where the site was the same) by 0.009 eV (0.7%), and more held layers by 0.07 eV (5.0%), where the percentages are of those energies' mean size. The film is taken to be this form of the crystal, though it may grow in another, or be amorphous.", "method": "Plane-wave PAW DFT in our DFT code. rev-vdW-DF2 made the structures and vibrations, from starts that learned potentials proposed, and r²SCAN+rVV10, optB88-vdW and RPBE are single points on those structures. optB88-vdW is close kin to rev-vdW-DF2, so their agreement shows little. RPBE has no dispersion, so it binds large fragments too weakly, to the slab and to each other. A star marks what is adsorbed. Energies are electronic, with no zero-point energy unless they say so. PET-MAD ran with D3 dispersion. The slab is Ni48Si24, with its lowest 32 atoms held, in a cell of 1.05 nm² by 22.5 Å, with a dipole correction. Its k-mesh is 2×2 shifted for structures and 3×3 for energies, which are extrapolated from a Gaussian smearing of 0.2 eV. Each energy had a search for lower electronic states. rev-vdW-DF2's also tested for a magnet, and the other methods have spin only where it found one. In a bond or a structure the slab's atoms are marked (s) and the layer's (l), and z is from the slab's highest atom under the layer alone. Atoms count as bonded within 1.22 times the sum of their covalent radii plus 0.1 Å, and hollows of different stacking aren't told apart. Wavenumbers are with the slab held still, so by the reduced mass the stretch of a bond to one of its atoms is too low, by up to about half where that atom is much the lighter. The layer is held still too, so the stretch of a heavy atom's bond to one of its light atoms can be several times too low. The layer serves as the surface. Its atoms stay near their places in the lowest arrangement found in which all touch the slab, and none of the slab's moves by over about 1.8 Å. Each energy is taken against that layer alone. Whatever the equation names is added to the whole layer. Whether such a layer would form, or last at a process's temperature, isn't tested here.", "the_layer_alone_in_rev-vdW-DF2": {"copies_by_their_bonds": {"Si to 3 Ni and 2 Si": 5, "Si to 1 Ni": 4, "Si to 2 Ni": 3, "Si to 2 Ni and 1 Si": 2, "Si to 3 Ni and 3 Si": 1, "Si to 3 Ni": 1}, "contacts_of_bonding_length_between_copies": {"Si–Si": 23}}, "known_errors": ["Against 9 binding energies of H, O and small molecules on Ru, Rh and Ir, derived from measurements, the mean absolute error was 0.33 eV (29% of the mean size) in rev-vdW-DF2, 0.49 (43%) in r²SCAN+rVV10, 0.33 (29%) in optB88-vdW and 0.29 (25%) in RPBE. In rev-vdW-DF2, all of them were too strong. RPBE's error is mostly that of NH₃ and two alkanes, which it binds too weakly or not at all. In rev-vdW-DF2, 7 differences between them of over 0.2 eV (0.61 on average) were 25% off, and 100% had the right sign. So rev-vdW-DF2 missed our pass mark (0.2 eV and 25%, with differences under 50% off and 85% right in sign). Trends between faces are barely tested. No measured case had a halogen, a precursor or a large ligand, or was on Mo or a compound.", "That check is of clean faces. Among spectators only two values were checked, water's binding among O on Ru and CO's barrier to burning among O on Rh (with 0.44 of a layer, against the measured 0.5), and the mean absolute error was 0.18 eV (20% of the mean size) in rev-vdW-DF2, 0.33 (37%) in r²SCAN+rVV10, 0.18 (21%) in optB88-vdW and 0.27 (30%) in RPBE. These are too few for a pass.", "A lower arrangement may exist. A fragment that is no step's reactant has seldom had such a start.", "Of 161 random states and tops on covered faces, a search twice as long from another seed found one lower by over 0.1 eV for 29 (18%), by 1.12 eV at most, and only a higher one for 25. It found one for 1 of the 2 that had none.", "In 14 random cases with no spin in the narrower cells, VASP's r²SCAN+rVV10 gave the saddles' heights over their two ends within 0.008 eV of this program's on average (1.0% of their mean size), and 0.04 eV at worst."], "search": "The learned potential PET-MAD relaxed 32 starts, and then 16 changes to the lowest. Another learned potential relaxed the lowest again, with more starts. DFT relaxed 2 of the proposed structures.", "reaction": "CH4(g) → CH* + 1.5 H2(g)", "its_energy_eV": {"covered": {"rev-vdW-DF2": 0.5, "r²SCAN+rVV10": 0.63, "optB88-vdW": 0.42, "RPBE": 0.91, "range": "0.49 eV, 80% of their mean size (0.21 eV without RPBE)", "signs": "agree"}, "clean": {"rev-vdW-DF2": 1.55, "r²SCAN+rVV10": 1.61, "optB88-vdW": 1.56, "RPBE": 1.99}}, "rise_from_the_clean_face_eV": {"rev-vdW-DF2": -1.05, "r²SCAN+rVV10": -0.98, "optB88-vdW": -1.14, "RPBE": -1.07, "range": "0.16 eV, 15% of their mean size (0.16 eV without RPBE)", "signs": "agree"}, "in_rev-vdW-DF2": {"bonded": "C to 3 Si", "bonded_on_the_clean_face": "C to 3 Ni and 1 Si", "bonds_to_the_slab_Å": {"C1–Si(l)": [1.91, 1.91, 1.91]}, "own_bonds_Å": {"C1–H2": 1.1}, "bader_charge_e": -1.91, "bader_charges_e": {"C1": -1.97, "H2": 0.07}, "work_function_eV": {"the_layer_alone": 4.84, "with_it": 4.79}, "wavenumbers_cm-1": "495 549 587 813 879 2982", "structure_Å": "C1 0.00 0.00 2.12; H2 0.35 0.37 3.10; Si(l) -1.78 0.50 1.66; Si(l) 0.79 0.84 0.60; Si(l) 0.60 -1.75 1.66"}, "run_times": ["a search for a fragment's layers with the learned potential PET-MAD (97 atoms): 3,870 s on 16 vCPUs (AMD EPYC).", "anneals by molecular dynamics, and relaxations with a learned potential, and not DFT (88 atoms): 92 s on one shared H100.", "relaxations with a learned potential, and not DFT, 2 runs (88 to 90 atoms): 1 to 5 s each on one shared H100.", "rev-vdW-DF2 relaxation of a slab in our DFT code, 7 runs (88 to 90 atoms): 44 to 94 s each on 16 vCPUs (AMD EPYC).", "rev-vdW-DF2 single point on a slab in our DFT code, with a search for lower electronic states, 3 runs (88 to 90 atoms): 33 to 438 s each on 16 vCPUs (AMD EPYC, Intel Xeon).", "a search for a fragment's poses with the learned potential PET-MAD (90 atoms): 154 s on 16 vCPUs (AMD EPYC).", "r²SCAN+rVV10 single point on a slab in our DFT code, with a search for lower electronic states, 2 runs (88 to 90 atoms): 173 to 183 s each on 16 vCPUs (AMD EPYC).", "optB88-vdW single point on a slab in our DFT code, with a search for lower electronic states, 2 runs (88 to 90 atoms): 57 to 71 s each on 16 vCPUs (AMD EPYC).", "RPBE single point on a slab in our DFT code, with a search for lower electronic states, 2 runs (88 to 90 atoms): 34 to 60 s each on 16 vCPUs (AMD EPYC).", "rev-vdW-DF2 force constants of an adsorbate by finite differences in our DFT code (90 atoms): 307 s on 16 vCPUs (Intel Xeon)."]}